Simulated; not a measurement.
{"title": "Br₂ replacing H on (*Si)(*SiH)₂SiH, on Si(110), with one H on each top Si atom", "sort": "exchange of an end group", "process": "chemical etching, by neutral molecules or atoms in a vacuum, with no ions, light or solvent", "equation": "(*Si)(*SiH)₂SiH + Br₂(g) → (*Si)(*SiH)₂SiBr + HBr(g)", "notation": "A star marks an atom that is bound to the rest of the solid, a dot a dangling bond, and (g) one molecule or atom in the gas.", "surface": "Si(110), with one H on each top Si atom.", "molecules": ["Br₂, bromine"], "series": [{"series": "A molecule breaks one of a surface atom's bonds (the proton's relay: none; the surface: Si(110), with one H on each top Si atom; the site: 1; the bond: to H; the atom's end groups: H; the atom's bonds to the solid: 3)", "what_changes": "the etchant", "here": "Br₂"}, {"series": "A molecule breaks one of a surface atom's bonds (the etchant: Br₂; the proton's relay: none; the atom's end groups: H; the atom's bonds to the solid: 3; the kind of bond: an end group's)", "what_changes": "the surface and its site", "here": "Si(110), with one H on each top Si atom; site 1; (*Si)(*SiH)₂SiH; bond to H"}], "method": {"slab": "The slab was cut from the bulk crystal, with 5 atomic layers and an H-capped back. The lowest layer and its H are held. For this record DFT relaxed all but the 24 held atoms of the slab's 84 (Si₆₀H₂₄), in a periodic cell of 11.53 by 10.87 Å at 90° (1.25 nm²) that is 27.5 Å high. The cell's sides and the held atoms' places were set beforehand, with our DFT code, another plane-wave PAW code.", "dft": "Plane-wave PAW DFT in VASP 6.6.1, with a cutoff of 500 eV, a 2×2 mesh of k-points shifted from Γ by 0.5 and 0.5 of a step, Gaussian smearing of 0.01 eV and a dipole correction. Each gas is one molecule in a box, at the same cutoff. The PAW datasets are VASP's Br_GW, H_GW and Si, whose projectors are applied in real space on slabs. Structures were converged on r²SCAN+rVV10's own forces, to 0.03 eV/Å unless a doubt says otherwise, by our optimiser, in which a learned potential only chooses the next point. Each energy is then a single point from a fresh start, with its total moment held at a whole number. Where a closed shell on a slab had orbitals that polarise easily, or a narrow gap, a start with opposed moments was tried too, and a triplet if that won, if the gap was narrow or, in r²SCAN+rVV10, if one atom had filled and empty levels close together. A molecule with a small gap was tried at other total moments. Other methods began from r²SCAN+rVV10's moments, and on a slab kept an open shell's total. The lowest state is given, and that search can miss a lower one. The values in HSE06-D3(BJ), rev-vdW-DF2 and RPBE are such single points on r²SCAN+rVV10's structures, and not those methods' own minima or saddles. RPBE has no dispersion term, so can put a state that dispersion binds, as it does a large adsorbed molecule, far too high. Short launches in RPBE start each run, seed its spins, and print the charges of r²SCAN+rVV10's orbitals, which they then hold still. Their energies and forces, of which VASP can warn, aren't used. HSE06's exact exchange is on VASP's coarser grid (PRECFOCK = Fast), which by an estimate puts about 1% of such cases off by 0.02 to 0.05 eV, or over 10% of a small value.", "search": "Paths were searched with the potential PET-MAD (PET-MAD-S 1.6, learned from r²SCAN without spin), with D3(BJ) added. From 1 choice of reacting atoms it relaxed 112 poses with the bonds half made, tried to climb from 18 of them to saddles, and drove the bonds from 26 other starts, and found 2 paths, repeats included. 3 of the lowest paths were then tried in DFT. A path, or another reaction altogether, may exist. Beside those counts, a second search from 35 new starts, with another learned potential, offered DFT two further paths. Paths that begin after some other reaction were refused. That was so for 12 of the first search's tries, so another reaction may come first. The lowest product was also sought by a second search, from new starts. In a further try DFT led the etchant to the bond along 2 open lines, which PET-MAD had helped to choose. On a line, one of the etchant's atoms was held near points 0.2 Å apart while the rest relaxed roughly, and was then let go. Saddles were sought freely from the humps of any line that ended as asked. Of 2 starts, none gave the step's new bonds with no other change, and none took the etchant to another atom or bond.", "zero_point_terms": "They are harmonic, from the vibrations of 9 atoms at and around the reacting bonds, with all the others held. DFT's are from central differences of 0.03 Å, which soften the turning of an X–H, so that a free H₂'s or HF's reads up to about 200i cm⁻¹. "}, "known_errors": ["Where 17 saddles from the same search were set against experiments, mostly for small molecules on silicon and metals, r²SCAN+rVV10's energy from the gas was off by 0.38 eV on average (70% of their mean size), and too low in 16. Against seven measured activation energies of eliminations from silanes, halodisilanes and germanes in the gas, r²SCAN+rVV10 with zero-point terms was off by 0.18 eV on average (8%), and missed our mark on the changes between like reactions (0.28 eV off, or about 100% of their mean size). On those molecules ωB97M-V (7%) and CCSD(T) (5%) met our marks. The highest step of one atom's removal didn't predict the measured activation energies of eight whole etches of Si and SiO₂, and missed our mark. Three of those, all by halogens or their atoms, had a stage for which no path to a stable product was found, and the other five were off by 0.8 eV on average (about 80%). These checks, and any counts of repeated searches, are from calculations in our DFT code, another code. The quickest 26 of 28 steps that were searched afresh in both codes had the same sort of outcome, though in one a search found only a part of the path. Their r²SCAN+rVV10 barriers and other energies differed by a mean 0.018 eV (under 2%), and by at most 0.05 eV but for two reaction energies (0.13 and 0.28 eV), whose searches probably found different products. The other 2 weren't compared.", "In a random 44 steps with a whole barrier, a harder search from another seed moved that by a mean 0.04 eV (3%), and lowered no highest saddle by over 0.05 eV, but in two it found only a barrier 0.3 or 0.5 eV (5 or 48%) higher. Of eight with a partial or stray path, it lowered one by 1.05 eV (75% of those barriers' mean). Of 11 with no barrier, it gave a saddle in one. ", "Energies are electronic ones, extrapolated to no smearing, with no zero-point, thermal or entropy terms and no spin–orbit coupling. They hold for this slab and coverage, and the slab's size wasn't varied for this case."], "doubts": ["In this step both of the molecule's halves form new bonds. A step in which one atom is taken and the rest escapes as a radical wasn't searched, and may be easier."], "reacting_bonds": {"mechanism_searched": "The reacting Si atom gains Br, and the H atom from which it parts gains Br.", "where_the_product's_search_began": "directly", "bonds_to_form": ["Si49–Br85", "H73–Br86"], "bonds_to_break": ["Br85–Br86", "Si49–H73"]}, "outcome": "No path for this step was found, so the barrier is unknown. The search ended thus: “It reacted in another way first.” The product is the lowest that a separate search with the potential found, relaxed by DFT. The record of the etchant's first reaction there has a path on which this bond parts.", "values": [{"quantity": "barrier", "definition": "No path was found.", "eV": null}, {"quantity": "adsorption energy", "definition": "The energy of the adsorbed complex less that of the reactants apart. It's negative where the gas binds, before it reacts. Only places near the reacting sites were searched.", "eV": {"r²SCAN+rVV10": -0.3, "HSE06-D3(BJ)": -0.33, "rev-vdW-DF2": -0.34, "RPBE": 0.03}, "agreement": "The slab's 3 methods with dispersion agree on the sign, and span 0.04 eV, or 13% of r²SCAN+rVV10's value.", "zero_point_term_to_add_eV": {"r²SCAN+rVV10": 0.01}}, {"quantity": "reaction energy", "definition": "The energy of the products apart less that of the reactants apart. It's negative where the step releases energy.", "eV": {"r²SCAN+rVV10": -1.95, "HSE06-D3(BJ)": -2.0, "rev-vdW-DF2": -1.79, "RPBE": -1.52}, "agreement": "The slab's 3 methods with dispersion agree on the sign, and span 0.21 eV, or 11% of r²SCAN+rVV10's value. RPBE, without dispersion, has the same sign as r²SCAN+rVV10.", "zero_point_term_to_add_eV": {"r²SCAN+rVV10": -0.04}}], "states": {"about": "All of these are r²SCAN+rVV10's, unless a key names another method. An atom's number is its place in the cell, and a bonded neighbour is any atom within about 1.3 times the sum of the covalent radii, which at a saddle can be a mere contact. Energies count from the surface before the step, with any arriving gas far away. Stiff vibrations are the harmonic ones above 1300 cm⁻¹, of the atoms around the reacting bonds alone. A slab's gap and edges are those of the whole thin slab at its k-points, surface states and underside included, so they aren't the material's own. Those points omit Γ, so they can overstate even the slab's gap, and serve only to compare states. Where a molecule has no bound empty level, its LUMO is a state of its box. The dipole is the whole cell's, and is positive where its positive end is on top. Bader's charges are left out where their basins were doubtful, and on a slab with covalent bonds between like atoms, where their signs can mislead. Hirshfeld's are on another scale, and are usually several times smaller. ", "in_order": [{"state": "the surface before the step", "is": "a minimum", "lengths_Å": {"Si49–H73": 1.49}, "stiff_vibrations_per_cm": [2145, 2146, 2150], "bonded_neighbours_Å": {"Si49": "H73 1.49, Si56 2.34, Si58 2.34, Si46 2.35", "H73": "Si49 1.49"}, "hirshfeld_charges_e": {"Si49": 0.07, "H73": -0.07}, "gap_eV": {"r²SCAN+rVV10": 2.07, "HSE06-D3(BJ)": 2.51}, "band_edges_from_the_vacuum_eV": {"r²SCAN+rVV10": {"highest_filled": -5.31, "lowest_empty": -3.23}, "HSE06-D3(BJ)": {"highest_filled": -5.54, "lowest_empty": -3.03}}, "dipole_e_Å": 0.0}, {"state": "the arriving gas", "is": "a molecule of Br₂", "lengths_Å": {"Br85–Br86": 2.29}, "bonded_neighbours_Å": {"Br85": "Br86 2.29", "Br86": "Br85 2.29"}, "hirshfeld_charges_e": {"Br85": 0.0, "Br86": 0.0}, "homo_lumo_gap_eV": {"r²SCAN+rVV10": 2.64, "HSE06-D3(BJ)": 3.7}}, {"state": "the adsorbed complex", "is": "a minimum off the path, the lowest that was found with the gas whole, which may lie at another site", "energy_eV": -0.3, "lengths_Å": {"Br85–Br86": 2.34, "Br85–H77": 2.16, "Br85–Si53": 3.34}, "stiff_vibrations_per_cm": [2150, 2159, 2163], "bonded_neighbours_Å": {"Si53": "H77 1.52, Si60 2.34, Si56 2.34, Si44 2.35", "H77": "Si53 1.52", "Br85": "Br86 2.34", "Br86": "Br85 2.34"}, "hirshfeld_charges_e": {"Si53": 0.06, "H77": -0.07, "Br85": 0.04, "Br86": -0.06}, "gap_eV": {"r²SCAN+rVV10": 1.38, "HSE06-D3(BJ)": 1.95}, "dipole_e_Å": -0.28}, {"state": "the surface after the step", "is": "a minimum", "lengths_Å": {"Si49–Br85": 2.26}, "stiff_vibrations_per_cm": [2153, 2155], "bonded_neighbours_Å": {"Si49": "Br85 2.26, Si58 2.34, Si56 2.34, Si46 2.35", "Br85": "Si49 2.26"}, "hirshfeld_charges_e": {"Si49": 0.08, "Br85": -0.06}, "gap_eV": {"r²SCAN+rVV10": 2.08, "HSE06-D3(BJ)": 2.51}, "band_edges_from_the_vacuum_eV": {"r²SCAN+rVV10": {"highest_filled": -5.47, "lowest_empty": -3.39}, "HSE06-D3(BJ)": {"highest_filled": -5.71, "lowest_empty": -3.2}}, "dipole_e_Å": -0.12}, {"state": "the leaving gas", "is": "a molecule of HBr", "lengths_Å": {"H73–Br86": 1.42}, "stiff_vibrations_per_cm": [2647], "bonded_neighbours_Å": {"H73": "Br86 1.42", "Br86": "H73 1.42"}, "hirshfeld_charges_e": {"H73": 0.09, "Br86": -0.09}, "homo_lumo_gap_eV": {"r²SCAN+rVV10": 6.78, "HSE06-D3(BJ)": 7.31}}]}, "structures": {"about": "Positions in Å of the reacting groups and the atoms that hold them, with the vacuum along +z. The minima and saddles are r²SCAN+rVV10's. The slab is periodic in its plane, so two bonded atoms may be printed a cell apart.", "the surface before the step": "Si46 5.77 2.72 12.96; Si49 5.77 4.09 14.87; Si56 3.84 5.43 14.87; Si58 7.69 5.43 14.87; H73 5.77 3.22 16.08", "the surface after the step": "Si46 5.77 2.71 12.98; Si49 5.77 4.15 14.84; Si56 3.83 5.46 14.85; Si58 7.70 5.46 14.85; Br85 5.77 3.01 16.79"}, "run_times": ["search for the step's paths with the learned potential PET-MAD and D3(BJ), 2 runs (86 atoms): 812 to 4,677 s each on 16 vCPUs (AMD EPYC).", "starts for a second search with the learned potential PET-MAD and D3(BJ), 2 runs (86 atoms): 207 to 215 s each on 8 vCPUs (AMD EPYC).", "searches for saddles and their ends with a learned potential, and not DFT, 2 runs (86 atoms): 81 to 215 s each on one shared H100.", "single points on a second search's paths with the learned potential PET-MAD and D3(BJ) (86 atoms): 98 s on 4 vCPUs (AMD EPYC).", "r²SCAN+rVV10 relaxation in VASP, with the learned potential PET-MAD choosing the steps, 10 runs (84 to 86 atoms): 219 to 1,595 s each on 32 vCPUs (AMD EPYC, Intel Xeon).", "r²SCAN+rVV10 single point in VASP, after a rough start in RPBE, 16 runs (84 to 86 atoms): 200 to 1,847 s each on 32 vCPUs (AMD EPYC, Intel Xeon).", "r²SCAN+rVV10 relaxation of a molecule in VASP, with the learned potential PET-MAD choosing the steps, 2 runs (2 atoms): 65 to 223 s each on 8 vCPUs (AMD EPYC).", "r²SCAN+rVV10 single point of a molecule in VASP, after a rough start in RPBE, 2 runs (2 atoms): 91 to 199 s each on 8 vCPUs (AMD EPYC).", "r²SCAN+rVV10 search for saddles and their ends in VASP, with the learned potential PET-MAD choosing the steps, 2 runs (86 atoms): 35,525 to 61,901 s each on 32 vCPUs (AMD EPYC, Intel Xeon).", "search for the lowest product with the learned potential PET-MAD and D3(BJ) (86 atoms): 104 s on 16 vCPUs (AMD EPYC).", "first guesses at the step's saddles with the learned potential PET-MAD and D3(BJ) (86 atoms): 226 s on 16 vCPUs (AMD EPYC).", "relaxations with a learned potential, and not DFT (84 atoms): 17 s on one shared H100.", "checks of the proposed structures with the learned potential PET-MAD and D3(BJ) (86 atoms): 22 s on 8 vCPUs (AMD EPYC).", "rev-vdW-DF2 single point of a molecule in VASP, after a rough start in RPBE, 2 runs (2 atoms): 36 to 129 s each on 8 vCPUs (AMD EPYC, Intel Xeon).", "RPBE single point of a molecule in VASP, after a rough start in RPBE, 2 runs (2 atoms): 18 to 41 s each on 8 vCPUs (AMD EPYC).", "HSE06-D3(BJ) single point of a molecule in VASP, after a rough start in RPBE, 2 runs (2 atoms): 26 to 54 s each on 8 vCPUs (AMD EPYC, Intel Xeon).", "rev-vdW-DF2 single point in VASP, after a rough start in RPBE, 9 runs (84 to 86 atoms): 163 to 742 s each on 16 vCPUs (AMD EPYC, Intel Xeon).", "RPBE single point in VASP, after a rough start in RPBE, 9 runs (84 to 86 atoms): 140 to 613 s each on 16 vCPUs (AMD EPYC, Intel Xeon).", "HSE06-D3(BJ) single point in VASP, after a rough start in RPBE, 9 runs (84 to 86 atoms): 651 to 4,593 s each on 32 vCPUs (AMD EPYC, Intel Xeon).", "r²SCAN+rVV10 force constants by finite differences in VASP, 10 runs (84 to 86 atoms): 3,184 to 7,663 s each on 32 vCPUs (AMD EPYC, Intel Xeon).", "r²SCAN+rVV10 force constants by finite differences in VASP, 2 runs (2 atoms): 276 to 281 s each on 8 vCPUs (AMD EPYC).", "search for open lines to the bond with the learned potential PET-MAD and D3(BJ) (86 atoms): 409 s on 16 vCPUs (Intel Xeon).", "r²SCAN+rVV10 search for a direct attack in VASP, with the learned potential PET-MAD choosing the steps, 3 runs (86 atoms): 932 to 1,508 s each on 32 vCPUs (AMD EPYC)."]}